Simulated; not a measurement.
{"formula": "La3FeIn3Ge2", "space_group": "P-62m", "property": "Bader charges", "method": {"name": "r²SCAN, with Bader's analysis of the density", "program": "our DFT code", "known_error": "In our tests on over 100 crystals, our DFT code's and VASP's mean charges of an element differed by 0.01 e in the median, and by about 0.3 e at most, in perchlorates, where our DFT code's match a calculation with all the electrons."}, "notes": ["A Bader charge is not an oxidation state: in a salt it's usually smaller, and in an alloy it also counts how the atoms share the space.", "Our own script averages the atoms' charges, and gives any maximum of the density on a bond between two like atoms of a non-metal or metalloid to those atoms.", "Electrons between the atoms, as in an electride, count as an atom's unless the density has a maximum there.", "The remaining notes are on the crystal's structure and ground state.", "r²SCAN puts the magnetic metals Cr, Fe and Co too low in energy beside many of their compounds, so one that has been made can seem unstable, most of all where that element is among its competing phases.", "r²SCAN can give a metal moments that are too large, or that the real one lacks, and can choose the wrong order."], "caution": "The crystal's structure or ground state is in some doubt; see the notes after the results.", "structure": {"cell": {"a": 7.591, "c": 4.469}, "sites": [["La", "3f", 0.4045, 0, 0], ["Fe", "1a", 0, 0, 0], ["In", "3g", 0.765, 0, 0.5], ["Ge", "2d", "1/3", "2/3", 0.5]], "relaxed_in": "r²SCAN", "starting_structure": "a calculated one from the Alexandria database"}, "values": {"mean_charges_e": {"La": 1.37, "Fe": -0.43, "In": -0.3, "Ge": -1.38}, "mean_basin_volumes_Å3": {"La": 23.8, "Fe": 18.6, "In": 25.3, "Ge": 28.6}}, "ground_state": {"method": "r²SCAN", "program": "our DFT code", "energy_above_hull_meV_per_atom": 66, "magnetic_order": "antiferromagnetic"}, "notes_on_the_results": {"notes": ["The remaining notes are on the crystal's structure and ground state.", "In its magnetic order, a distortion shifts atoms by up to 0.02 Å, which is averaged out in the structure that is given."]}, "run_times": {"this_property": ["Our DFT code, r²SCAN single point with Bader charges (18 atoms, 240 k-points, spin-polarised): 90 s on 16 vCPUs (AMD EPYC)."]}}